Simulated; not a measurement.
{"formula": "NaSr2AcO4", "space_group": "P2/m", "property": "refractive index and optical absorption", "method": {"name": "r²SCAN by independent particles, moved to HSE06's gap, without excitons, local fields, phonons or spin–orbit coupling", "program": "dft", "known_error": "In our tests on 54 crystals with direct gaps over 1.2 eV, it missed the refractive index measured below the gap by 3% on average, while Abbe numbers were about a quarter too high, and absorption near the edge was often only half the measured."}, "notes": ["The remaining notes are on the crystal's structure and ground state.", "The gap in r²SCAN is typically 20 to 30% too narrow, by our tests."], "structure": {"cell": {"a": 6.176, "b": 3.72, "c": 6.313, "beta": 107.98}, "sites": [["Na", "1a", 0, 0, 0], ["Sr", "1f", 0, 0.5, 0.5], ["Sr", "1g", 0.5, 0, 0.5], ["Ac", "1e", 0.5, 0.5, 0], ["O", "2m", 0.2565, 0, 0.7553], ["O", "2n", 0.2697, 0.5, 0.2616]], "relaxed_in": "r²SCAN", "starting_structure": "a calculated one from the Alexandria database"}, "values": {"refractive_index_at_long_wavelengths": 1.84, "electronic_permittivity": 3.39, "refractive_index_at_589_nm": 1.88, "refractive_index_at_589_nm_by_polarisation": {"at 33° from a": 1.85, "along b": 1.88, "at 15° from c": 1.89}, "birefringence_at_long_wavelengths": 0.038, "birefringence_at_589_nm": 0.041, "abbe_number": 36, "onset_of_direct_absorption_at_1_per_μm_eV": 4.62, "onset_above_band_gap_eV": 0.57, "onset_of_direct_absorption_at_10_per_μm_eV": 5.45, "direct_absorption_at_589_nm_per_μm": 0, "efficiency_of_an_ideal_solar_cell_0.5_μm_thick_by_direct_absorption_percent": 0.0}, "ground_state": {"method": "r²SCAN", "program": "dft", "energy_above_hull_meV_per_atom": 49, "magnetic_order": "none"}, "notes_on_the_results": {"notes": ["Every transition is moved up by 0.95 eV, which makes the least direct gap 4.14 eV, as in HSE06. The band gap in HSE06 is 4.04 eV, and without phonons nothing is absorbed between the two.", "The transition across r²SCAN's least direct gap, at Γ, is forbidden or nearly so: its Kane energy 2|p|²/m is under 0.01 eV. The first transition at that point whose mean Kane energy is 1 eV or more lies 0.67 eV higher.", "Direct absorption that is under 1 per μm, but can still matter in a thick piece, begins at the least direct gap of 4.14 eV.", "Some polarisation reaches 1 per μm at 4.47 eV, and at 4.85 eV all of them do, a spread of 0.38 eV. The first polarisation lies at 50° from a and the last at 25° from a, 75° apart.", "Up to 11 eV, the mean ε₂, smoothed by 0.1 eV, has a peak of 4.0 at 10.3 eV.", "Spin–orbit coupling, which is left out, narrows the band gap by 0.09 eV, but hardly changes the least direct one.", "The onsets share the error of HSE06's gap. In our tests on crystals other than halides to which it gave 4 to 6 eV, HSE06 missed 14 measured band gaps by 0.4 eV on average, nearly always too narrow, and 28 edges of absorption by as much, either way."]}, "run_times": {"this_property": ["HSE06 single point with band energies (8 atoms, 45 k-points, bands at 7 k-points): 13 s on 16 vCPUs (Intel Xeon).", "r²SCAN single point with independent-particle optics, 2 runs (8 atoms, 120 k-points): 21 s (1 k-point for the optics, 37 empty bands) and 6.4 min (51 empty bands, k·p interpolation between the k-points) on 4 vCPUs (Intel Xeon).", "Together these used 30 vCPU-minutes."]}}